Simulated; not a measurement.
{"formula": "GaP", "crystal": "GaP", "space_group": "F-43m", "property": "how much a point defect lowers the lattice thermal conductivity", "of": {"defect": "F on P's site", "site": "4c (0.25, 0.25, 0.25)", "charge": 0, "unpaired_electrons": 0, "guest's_distance_from_that_site_in_r²SCAN_Å": 1.12, "masses_amu": {"F": 19.0, "P": 31.0}, "1e20_per_cm3_as_percent_of_the_atoms": 0.2}, "series": ["Defects on P's site in GaP, at a charge of 0, as scatterers of heat", "F on P's site in GaP, at each charge, as a scatterer of heat", "F on P's site in different crystals, at a charge of 0, as a scatterer of heat"], "method": {"programs": "VASP 6.6.1 for the forces, phono3py 4.13 for three-phonon scattering and the Boltzmann equation, FourPhonon 1.3 for four-phonon scattering, and our own scripts for the sum over the three lowest branches, isotope scattering (by Tamura's formula), relaxations, force constants and T-matrix", "steps": ["The defect's spin and starting structure were taken from a separate search of ours in VASP, among several structures. By that search's energies in r²SCAN, set against HSE06's band edges, this is its stable charge for Fermi levels from 0.74 to 1.92 eV above the valence-band top, in a gap of 2.26 eV.", "It was relaxed in r²SCAN in supercells of 64 and 216 sites, and from r²SCAN's structure in HSE06 and in PBEsol in 64, each at that method's own lattice constants. Since one k-point can distort a defect in the small supercell, r²SCAN relaxed it there with 4 symmetric ones, and the force that one alone then leaves was taken out of the other two methods' relaxations. Its distances and stretching constants are given for the large supercell in r²SCAN, and for the small one in the other two.", "In each of those, force constants were calculated for the guest and its first neighbours, and for any far-moved or spin-bearing atoms and their neighbours, by moves of ±0.02 Å, with symmetry used for equivalent atoms. In r²SCAN's small supercell that was done for the nearest 19 atoms, out to about the second neighbours, and every method takes the outer ones' part from there. HSE06 and PBEsol take the change from the small supercell to the large one from r²SCAN. Further out, to about 11 Å, the change in the force constants comes from the defect's strain and the pure crystal's third-order constants.", "Each phonon's rate of scattering is the T-matrix's, which holds to all orders for one defect in an endless crystal (after Mingo and others, 2010). It's averaged over the defect's orientations, multiplied by the concentration, and added to the phonon's other rates. A rate that is given for a frequency is a weighted mean over the phonons within about 12% of it, each scaled to it as the fourth power (or within about 20% and as the square, for the pure crystal's). So near a sharp resonance it can be far from the rate at that very frequency. Mass and bonds interfere, so their separate parts don't add up to the whole. A resonance here is a frequency at which one scattering channel's phase shift rises through an odd multiple of π/2, where that channel scatters as strongly as it can. It may be sharp or very broad, and is counted only if the shift goes on by at least 0.1π before it falls back. The shifts are found with the crystal's spectrum smoothed over about 0.2% of its highest frequency, so a resonance that needs a sharper feature of that spectrum, such as a flat band's edge, isn't counted. In 200 tests on coarser grids of frequencies and wavevectors, 96% gave the same result within 3%. In the others the lowest resonance moved by up to 60%, or was found on only one grid.", "The pure crystal was relaxed in each method, at 0 K and with no thermal expansion. HSE06's was relaxed in r²SCAN with the hybrid's change in the forces and stress added, as found in a supercell of 64 atoms.", "Its harmonic force constants come from moving each atom by ±0.02 Å, in r²SCAN in a supercell of 216 atoms. HSE06's and PBEsol's are those, plus the method's own difference from r²SCAN in 64 atoms. Each supercell has one k-point, away from Γ, and a cutoff of 420 eV. The host's Ga has its d shell in the PAW core. The dipoles' long-range part has VASP's Born charges in PBEsol, and the electronic permittivity in r²SCAN from our DFT code. It's multiplied by 1.02 in HSE06 and 0.89 in PBEsol, as fitted to their distant force constants.", "Its third- and fourth-order constants were fitted to the forces in small, randomly shaken supercells, in r²SCAN and in PBEsol. HSE06 has no fit of its own. It takes r²SCAN's, with the third order multiplied by 1.01, the ratio of the two methods' cubic forces in one shaken supercell.", "The conductivity is the lattice's alone, with three-phonon, four-phonon and natural isotope scattering, and is a mean over directions unless one is named. Relaxation times were summed over a mesh of 29,791 wavevectors, except in the three lowest branches, which our own script summed over 6,000 distinct ones that crowd towards Γ. There the three- and four-phonon rates are interpolated, with the three-phonon ones near Γ calculated on meshes two and four times as fine. For longer waves than were calculated, both are taken to fall as the square of the frequency. What the full solution of the Boltzmann equation adds to the relaxation times' result was taken from a mesh of 9,261 wavevectors, and the tunnelling between branches was added."], "known_error": "This method missed our pass mark against measurements at 300 K. For 11 impurities that give few free carriers, r²SCAN's added thermal resistivity is typically off by a factor of 1.6, either way, where the mark was 1.5. The worst three are off by 2.5 to 3, and the conductivity itself typically by 22%. Of 21 pairs of their samples that differ clearly, 15 are in the right order. A twelfth impurity gave no result. The change in the force constants is cut off beyond the nearest atoms, in every method alike. Against r²SCAN's own forces for a frozen sound wave, on ten dopants, that put the bonds' part of the scattering off by about 10% in the middle of the acoustic band, and by a typical factor of 1.5 (2.7 at worst) at the lowest frequencies tested, either way. Against published calculations of 12 defects, r²SCAN's added resistivity is within 40% for nine. For three shallow dopants it's about two to four times smaller than theirs, which we haven't explained."}, "results": {"r²SCAN": {"mean_conductivity_at_300_K_W_per_m_K": {"pure": 103, "1e17 per cm³": 102, "1e18 per cm³": 95.8, "1e19 per cm³": 68.4, "1e20 per cm³": 32.1, "1e21 per cm³": 13.3}, "defects_per_cm3_that_lower_it_by": {"a tenth": 1.6e+18, "half": 2.7e+19}, "with_1e20_defects_per_cm3": {"fall_at_300_K_percent": 69, "added_thermal_resistivity_at_300_K_m_K_per_kW": 21, "conductivity_at_300_K_with_part_of_the_scattering_W_per_m_K": {"the change of mass alone": 99.9, "the change of the bonds alone": 31.2}, "other_conductivities_W_per_m_K": {"at 200 K": {"pure": 173, "with_defects": 45.5}, "at 400 K": {"pure": 71.1, "with_defects": 25.6}, "at 600 K": {"pure": 42.1, "with_defects": 18.8}, "with boundaries that limit free paths to 20 nm, at 300 K": {"pure": 8.03, "with_defects": 5.44}, "with boundaries that limit free paths to 100 nm, at 300 K": {"pure": 22.3, "with_defects": 10.0}, "with boundaries that limit free paths to 1000 nm, at 300 K": {"pure": 58.9, "with_defects": 17.5}}, "below_which_half_of_the_heat_is_carried_by_relaxation_times_at_300_K": {"frequency_THz": {"pure": 2.1}, "free_path_nm": {"pure": 770}}, "mean_scattering_rates_of_phonons_at_300_K_per_ns": {"0.5 THz": {"by_the_defects": 0.041, "by_their_mass_alone": 0.00027, "by_their_bonds_alone": 0.041, "in_the_pure_crystal": 0.77}, "1 THz": {"by_the_defects": 0.78, "by_their_mass_alone": 0.0045, "by_their_bonds_alone": 0.81, "in_the_pure_crystal": 5.0}, "1.5 THz": {"by_the_defects": 6.1, "by_their_mass_alone": 0.025, "by_their_bonds_alone": 6.8, "in_the_pure_crystal": 3.6}, "2 THz": {"by_the_defects": 56, "by_their_mass_alone": 0.099, "by_their_bonds_alone": 68, "in_the_pure_crystal": 3.9}, "3 THz": {"by_the_defects": 69, "by_their_mass_alone": 0.95, "by_their_bonds_alone": 74, "in_the_pure_crystal": 28}, "4 THz": {"by_the_defects": 80, "by_their_mass_alone": 0.76, "by_their_bonds_alone": 87, "in_the_pure_crystal": 160}}}, "lowest_resonance": {"frequency_THz": 2.2}, "the_guest's_neighbours": [{"to": "2 Ga", "distance_Å": 2.01, "stretching_constant_eV_per_Å2": 2.9}, {"to": "2 Ga", "distance_Å": 2.93, "stretching_constant_eV_per_Å2": 0.1}], "P's_neighbours_in_the_pure_crystal": [{"to": "4 Ga", "distance_Å": 2.37, "stretching_constant_eV_per_Å2": 6.4}], "principal_stiffnesses_against_moving_that_atom_alone_eV_per_Å2": {"F": [1.5, 2.9, 8.1], "P in the pure crystal": [13.1, 13.1, 13.1]}}, "HSE06": {"mean_conductivity_at_300_K_W_per_m_K": {"pure": 113, "1e17 per cm³": 112, "1e18 per cm³": 104, "1e19 per cm³": 73.1, "1e20 per cm³": 33.9, "1e21 per cm³": 14.1}, "defects_per_cm3_that_lower_it_by": {"a tenth": 1.4e+18, "half": 2.4e+19}, "with_1e20_defects_per_cm3": {"fall_at_300_K_percent": 70, "added_thermal_resistivity_at_300_K_m_K_per_kW": 21, "conductivity_at_300_K_with_part_of_the_scattering_W_per_m_K": {"the change of mass alone": 110, "the change of the bonds alone": 33.0}, "other_conductivities_W_per_m_K": {"at 200 K": {"pure": 189, "with_defects": 48.1}, "at 400 K": {"pure": 78.3, "with_defects": 27.1}, "at 600 K": {"pure": 46.7, "with_defects": 19.9}, "with boundaries that limit free paths to 20 nm, at 300 K": {"pure": 8.41, "with_defects": 5.63}, "with boundaries that limit free paths to 100 nm, at 300 K": {"pure": 23.6, "with_defects": 10.4}, "with boundaries that limit free paths to 1000 nm, at 300 K": {"pure": 63.2, "with_defects": 18.1}}, "below_which_half_of_the_heat_is_carried_by_relaxation_times_at_300_K": {"frequency_THz": {"pure": 2.1}, "free_path_nm": {"pure": 840}}, "mean_scattering_rates_of_phonons_at_300_K_per_ns": {"0.5 THz": {"by_the_defects": 0.039, "by_their_mass_alone": 0.00026, "by_their_bonds_alone": 0.039, "in_the_pure_crystal": 0.75}, "1 THz": {"by_the_defects": 0.74, "by_their_mass_alone": 0.0043, "by_their_bonds_alone": 0.77, "in_the_pure_crystal": 4.4}, "1.5 THz": {"by_the_defects": 5.9, "by_their_mass_alone": 0.024, "by_their_bonds_alone": 6.5, "in_the_pure_crystal": 3.4}, "2 THz": {"by_the_defects": 61, "by_their_mass_alone": 0.095, "by_their_bonds_alone": 71, "in_the_pure_crystal": 3.5}, "3 THz": {"by_the_defects": 69, "by_their_mass_alone": 0.93, "by_their_bonds_alone": 74, "in_the_pure_crystal": 24}, "4 THz": {"by_the_defects": 79, "by_their_mass_alone": 0.8, "by_their_bonds_alone": 88, "in_the_pure_crystal": 120}}}, "lowest_resonance": {"frequency_THz": 2.2}, "the_guest's_neighbours": [{"to": "2 Ga"}, {"to": "2 Ga", "distance_Å": 2.93, "stretching_constant_eV_per_Å2": 0.1}], "P's_neighbours_in_the_pure_crystal": [{"to": "4 Ga", "distance_Å": 2.37, "stretching_constant_eV_per_Å2": 6.7}], "principal_stiffnesses_against_moving_that_atom_alone_eV_per_Å2": {"F": [1.6, 3.0, 7.8], "P in the pure crystal": [13.5, 13.5, 13.5]}}, "PBEsol": {"mean_conductivity_at_300_K_W_per_m_K": {"pure": 98.3, "1e17 per cm³": 97.4, "1e18 per cm³": 90.5, "1e19 per cm³": 64.2, "1e20 per cm³": 30.6, "1e21 per cm³": 12.8}, "defects_per_cm3_that_lower_it_by": {"a tenth": 1.3e+18, "half": 2.6e+19}, "with_1e20_defects_per_cm3": {"fall_at_300_K_percent": 69, "added_thermal_resistivity_at_300_K_m_K_per_kW": 22, "conductivity_at_300_K_with_part_of_the_scattering_W_per_m_K": {"the change of mass alone": 95.3, "the change of the bonds alone": 29.9}, "other_conductivities_W_per_m_K": {"at 200 K": {"pure": 168, "with_defects": 43.3}, "at 400 K": {"pure": 66.4, "with_defects": 24.4}, "at 600 K": {"pure": 38.3, "with_defects": 17.7}, "with boundaries that limit free paths to 20 nm, at 300 K": {"pure": 8.13, "with_defects": 5.45}, "with boundaries that limit free paths to 100 nm, at 300 K": {"pure": 22.0, "with_defects": 9.81}, "with boundaries that limit free paths to 1000 nm, at 300 K": {"pure": 56.3, "with_defects": 16.5}}, "below_which_half_of_the_heat_is_carried_by_relaxation_times_at_300_K": {"frequency_THz": {"pure": 2.0}, "free_path_nm": {"pure": 760}}, "mean_scattering_rates_of_phonons_at_300_K_per_ns": {"0.5 THz": {"by_the_defects": 0.056, "by_their_mass_alone": 0.00032, "by_their_bonds_alone": 0.056, "in_the_pure_crystal": 0.88}, "1 THz": {"by_the_defects": 1.1, "by_their_mass_alone": 0.0056, "by_their_bonds_alone": 1.2, "in_the_pure_crystal": 3.4}, "1.5 THz": {"by_the_defects": 11, "by_their_mass_alone": 0.033, "by_their_bonds_alone": 13, "in_the_pure_crystal": 3.5}, "2 THz": {"by_the_defects": 99, "by_their_mass_alone": 0.15, "by_their_bonds_alone": 110, "in_the_pure_crystal": 5.6}, "3 THz": {"by_the_defects": 71, "by_their_mass_alone": 1.4, "by_their_bonds_alone": 72, "in_the_pure_crystal": 32}, "4 THz": {"by_the_defects": 84, "by_their_mass_alone": 1.0, "by_their_bonds_alone": 77, "in_the_pure_crystal": 110}}}, "lowest_resonance": {"frequency_THz": 2.0}, "the_guest's_neighbours": [{"to": "2 Ga"}, {"to": "2 Ga", "distance_Å": 2.87, "stretching_constant_eV_per_Å2": 0.0}], "P's_neighbours_in_the_pure_crystal": [{"to": "4 Ga", "distance_Å": 2.37, "stretching_constant_eV_per_Å2": 6.5}], "principal_stiffnesses_against_moving_that_atom_alone_eV_per_Å2": {"F": [1.2, 7.5], "P in the pure crystal": [12.5, 12.5, 12.5]}}}, "structure": {"host": {"cell_in_Å": {"r²SCAN": {"a": 5.467}, "HSE06": {"a": 5.463}, "PBEsol": {"a": 5.474}}, "sites_in_r²SCAN": [["Ga", "4a", 0.0, 0.0, 0.0], ["P", "4c", 0.25, 0.25, 0.25]], "starting_structure": "a measured one from the Crystallography Open Database"}, "the_guest's_place_in_r²SCAN_as_fractions_of_the_cell": [0.25, 0.045, 0.25], "nearby_atoms_in_r²SCAN_in_Å_from_the_guest_with_x_along_a_and_y_in_the_plane_of_a_and_b": [["F", 0.0, 0.0, 0.0], ["Ga", -1.38, -0.47, -1.38], ["Ga", 1.38, -0.47, 1.38], ["Ga", -0.99, 2.57, 0.99], ["Ga", 1.0, 2.57, -1.0], ["P", -2.77, -1.68, 0.03], ["P", -0.03, -1.68, 2.77], ["P", 2.77, -1.68, -0.03], ["P", 0.03, -1.68, -2.77], ["Ga", -1.38, -3.04, 1.38], ["Ga", 1.38, -3.04, -1.38], ["P", -2.53, 1.2, 2.53], ["P", 2.54, 1.2, -2.54], ["P", -2.65, 1.11, -2.65], ["P", 2.65, 1.11, 2.65]]}, "notes": {"on all the methods": ["These values are for this defect alone, spread at random, with no clusters or precipitates. The higher concentrations may be far more than the crystal can dissolve.", "In r²SCAN the guest has moved 1.1 Å off the site of the P that it replaces, so it isn't a plain substitution, and is more like an interstitial beside a vacancy.", "Spin–orbit coupling is left out.", "In r²SCAN, the added resistivity at 1e20 per cm³ changes by 0.14% without the finest mesh of wavevectors, by relaxation times, and by 0.72% if the second neighbours' own force constants come from the strain alone.", "The pure crystal's own force constants and scattering rates were calculated once beforehand, in 113 core-hours, which the runs below leave out."], "on PBEsol": ["The guest is held so loosely that it would move by 0.18 Å (root mean square) along its softest direction at 300 K, against 0.09 Å in the pure crystal. Harmonic force constants describe that poorly, so these values are rough."]}, "run_times": ["r²SCAN relaxation in VASP, 2 runs (64 to 216 atoms): 464 to 1,013 s each on 32 vCPUs (AMD EPYC, Intel Xeon).", "r²SCAN relaxation in VASP (64 atoms): 70 s on 16 vCPUs (AMD EPYC).", "r²SCAN force constants in VASP (64 atoms): 1,322 s on 16 vCPUs (Intel Xeon).", "the change in the force constants, and the supercell's stability, 4 runs: 2 s each on 4 vCPUs (AMD EPYC).", "r²SCAN force constants in VASP, 5 runs (216 atoms): 1,276 to 2,830 s each on 32 vCPUs (AMD EPYC, Intel Xeon).", "the T-matrix, and the Boltzmann equation in phono3py, 3 runs: 277 to 306 s each on 16 vCPUs (Intel Xeon).", "the scattering's phase shifts, for any resonances, 3 runs: 91 to 99 s each on 16 vCPUs (AMD EPYC, Intel Xeon).", "HSE06 relaxation in VASP (64 atoms): 353 s on 16 vCPUs (Intel Xeon).", "HSE06 force constants in VASP, 2 runs (64 atoms): 834 to 2,479 s each on 16 vCPUs (AMD EPYC).", "PBEsol relaxation in VASP (64 atoms): 89 s on 16 vCPUs (AMD EPYC).", "PBEsol force constants in VASP (64 atoms): 601 s on 16 vCPUs (AMD EPYC)."]}